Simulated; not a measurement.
{"formula": "CdC2O4", "space_group": "P2_1/c", "property": "relaxed structure and formation energy", "method": {"name": "r²SCAN", "program": "dft", "known_error": "On oxides and halides in our tests, it missed measured formation enthalpies by 0.07 eV per atom and volumes by 1% on average. Its competing phases and elements may have used any of our builds. Put on one zero, their energies agreed within 0.13 meV per atom in nine of ten, but about one magnetic run in fifty ended in another state."}, "notes": ["A learned potential took the relaxation's first steps, and DFT finished it. No distortion of lower symmetry was looked for, except any that an order of spins or orbitals brings, so the crystal may be unstable against one.", "The hull is built from a list of measured and predicted phases of these elements, in the same method. Most of those were relaxed by a learned potential and then loosely by DFT, which in a few left the potential's cell as it was.", "A label such as O1 counts that element's sites, in the structure's order.", "The formation energy is relative to hcp Cd, graphite and O₂ molecules.", "Our list of phases has no other structure of this formula, so none was compared.", "The gap in r²SCAN is typically 20 to 30% too narrow, by our tests."], "structure": {"cell": {"a": 5.829, "b": 5.295, "c": 6.356, "beta": 122.77}, "sites": [["Cd", "2a", 0, 0, 0], ["C", "4e", 0.4552, 0.1209, 0.5382], ["O", "4e", 0.2121, 0.1941, 0.3909], ["O", "4e", 0.3741, 0.7284, 0.7625]], "relaxed_in": "r²SCAN", "before_relaxation": {"source": "a measured one from the Crystallography Open Database", "space_group": "P2_1/c", "cell": {"a": 5.826, "b": 5.252, "c": 6.361, "beta": 123.02}, "sites": [["Cd", "2a", 0, 0, 0], ["C", "4e", 0.4549, 0.1218, 0.5381], ["O", "4e", 0.211, 0.1954, 0.3896], ["O", "4e", 0.3732, 0.7305, 0.7625]]}}, "values": {"formation_energy_eV_per_atom": -1.283, "energy_above_hull_meV_per_atom": 86, "cohesive_energy_eV_per_atom": 5.23, "band_gap_eV": 3.83, "gap_is_direct": false, "least_direct_gap_eV": 3.89, "density_g_per_cm3": 4.03, "volume_Å3_per_atom": 11.78, "magnetic_order": "none", "dimensions_of_bonding": 3, "is_polar": false, "nearest_neighbours_Å": {"C–O": 1.25, "Cd–O": 2.25}, "neighbours": {"Cd": "6 O (2 at 2.25, 2 at 2.33 and 2 at 2.36 Å) [CdO₆ octahedron, angles 73 to 107°]", "C": "2 O at 1.25 and 1.26 Å (125° apart) and 1 C at 1.56 Å", "O1": "1 C at 1.26 Å and 2 Cd at 2.33 and 2.36 Å", "O2": "1 C at 1.25 Å and 1 Cd at 2.25 Å (C–O–Cd 115°)"}, "lowest_mixture_of_other_formulas": [{"formula": "CdCO3", "space_group": "R-3c", "share_of_atoms": 0.714, "formation_energy_eV_per_atom": -1.508, "structure_is_from": "the Materials Project"}, {"formula": "CO2", "space_group": "Pa-3", "share_of_atoms": 0.214, "formation_energy_eV_per_atom": -1.365, "structure_is_from": "the Materials Project"}, {"formula": "C", "share_of_atoms": 0.071}], "energy_above_that_mixture_meV_per_atom": 86}, "measured": ["Measured at an unlisted temperature: a = 5.826 Å, b = 5.252 Å, c = 6.361 Å and β = 123.02° (Jeanneau et al., Acta Crystallographica C, 2001; COD 2012182). The relaxed volume is 1.1% larger. In the measured cell, the relaxed fractional coordinates put every atom within 0.02 Å of its measured place.", "Measured: volume 11.66 Å³/atom (293 K, diffraction)."], "notes_on_the_results": {"notes": ["Through its 6 O, Cd shares corners with 4 Cd (Cd–O–Cd 124°). That count leaves out C.", "No moments survive from a start with parallel spins.", "The band gap is indirect, from a point near k = (0.33, 0.33, −0.33) to the zone-boundary point k = (0.5, 0, 0). The least direct gap lies at Γ. Here k is in the reciprocal axes of the conventional cell."]}, "run_times": {"relaxation_and_ground_state": ["r²SCAN single point, 2 runs (14 atoms): 15 s (64 k-points, spin-polarised) and 19 s (252 k-points) on 4 vCPUs (AMD EPYC).", "r²SCAN relaxation (14 atoms, 64 k-points, 7 steps): 7 s on 16 vCPUs (AMD EPYC).", "r²SCAN single point with band energies (14 atoms, 64 k-points, bands at 128 k-points): 10 s on 16 vCPUs (AMD EPYC).", "r²SCAN single point with band energies (14 atoms, 64 k-points, bands at 55 k-points): 11 s on 4 vCPUs (AMD EPYC).", "Together these used 7.5 vCPU-minutes."]}}